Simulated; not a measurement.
{"formula": "Y2MnSbO7", "space_group": "Imma", "property": "refractive index and optical absorption", "method": {"name": "r²SCAN+U by independent particles, moved to HSE06's gap, without excitons, local fields, phonons or spin–orbit coupling", "program": "dft", "known_error": "We have no test on magnets, and in our tests on 54 other crystals with direct gaps over 1.2 eV, it missed the refractive index measured below the gap by 3% on average."}, "notes": ["HSE06 can hold up moments and open a false gap in a compound that is really a metal, as many with one d electron or a mixed valence are.", "The onsets share the error of HSE06's gap. In our tests on 44 magnetic insulators of 3d metals, HSE06 missed the measured gap, mostly an edge of absorption, by 0.7 eV on average, and was usually too wide.", "The remaining notes are on the crystal's structure and ground state.", "In our tests on oxides, the gap in r²SCAN with a U missed measured ones by 0.5 eV on average, and was about as often too wide as too narrow.", "r²SCAN+U can choose the wrong magnetic order, or give one to a crystal that really has none."], "caution": "Some of these results are doubtful; see the notes after them.", "structure": {"cell": {"a": 7.056, "b": 7.406, "c": 10.249}, "sites": [["Y", "4a", 0, 0, 0], ["Y", "4c", 0.25, 0.25, 0.25], ["Mn", "4d", 0.25, 0.25, 0.75], ["Sb", "4b", 0, 0, 0.5], ["O", "4e", 0, 0.25, 0.1228], ["O", "4e", 0, 0.25, 0.4236], ["O", "4e", 0, 0.25, 0.8296], ["O", "16j", 0.207, 0.0325, 0.6255]], "relaxed_in": "r²SCAN+U (U = 1.7 eV on Mn)", "starting_structure": "a calculated one from the Materials Project"}, "values": {"refractive_index_at_long_wavelengths": 2.01, "electronic_permittivity": 4.06, "refractive_index_at_589_nm": 2.08, "refractive_index_at_589_nm_by_polarisation": {"along a": 2.16, "along b": 2.02, "along c": 2.06}, "birefringence_at_long_wavelengths": 0.126, "birefringence_at_589_nm": 0.14, "abbe_number": null, "onset_of_direct_absorption_at_1_per_μm_eV": 2.53, "onset_above_band_gap_eV": 0.75, "onset_of_direct_absorption_at_10_per_μm_eV": 3.98, "direct_absorption_at_589_nm_per_μm": 0.027, "efficiency_of_an_ideal_solar_cell_0.5_μm_thick_by_direct_absorption_percent": 7.8}, "ground_state": {"method": "r²SCAN+U", "program": "dft", "energy_above_hull_meV_per_atom": 8, "magnetic_order": "ferromagnetic", "kind_of_order_is_decided_in_this_method": false}, "notes_on_the_results": {"notes": ["Every transition is moved up by 1.38 eV, which makes the least direct gap 1.80 eV, as in HSE06. That is also its band gap, to within 0.02 eV.", "The transition across r²SCAN+U's least direct gap, at Γ, is forbidden or nearly so: its Kane energy 2|p|²/m is under 0.01 eV. No transition at that point up to 3.0 eV higher has a mean Kane energy of 1 eV.", "Direct absorption that is under 1 per μm, but can still matter in a thick piece, begins at the least direct gap of 1.80 eV.", "Some polarisation reaches 1 per μm at 2.30 eV, and at 3.86 eV all of them do, a spread of 1.56 eV. By axis, it is first reached at 3.77 eV along a, 2.30 eV along b and 2.43 eV along c. In between, the strongest absorption falls back to 1.0 per μm, at 2.43 eV.", "Up to 9 eV, the mean ε₂, smoothed by 0.1 eV, has a peak of 1.9 at 4.2 eV.", "Light of 589 nm lies above the direct gap, so the index there is the real part of a complex one, which we haven't tested and which can change fast with the wavelength. The mean index rises by 0.0564 from 656 to 486 nm, for an Abbe number of 19.2, which doesn't count, since the crystal absorbs at or near those wavelengths.", "Sunlight (AM1.5G) offers 20.0 mA/cm² above the band gap of 1.79 eV, of which a film 500 nm thick on a mirror, with no reflection at its front, absorbs 5.8. With only the radiative loss of a perfect absorber with that gap, a film's efficiency would be 7.8%. That is as uncertain as the absorption near the edge.", "The shift exceeds the gap that it corrects, so the strength of the absorption near the edge is uncertain. Where that absorption is strong, the index is uncertain too, even at long wavelengths. In a magnet one shift for all transitions is crude, and those within an ion's own shell, which colour many such crystals, are missing. If p, d or f levels of Sb form a band edge, spin–orbit coupling mixes them, which can brighten a weak or forbidden transition, though not one that parity forbids, and can shrink the spread between polarisations.", "The remaining notes are on the crystal's structure and ground state.", "The magnetic order is undecided, since the lowest states are too close to rank with confidence.", "The gap depends on the order: in r²SCAN+U and on the same k-points, another state, with opposed spins and no net moment, has a gap that is 0.25 eV wider."]}, "run_times": {"this_property": ["HSE06 single point with band energies (22 atoms, 3×3×3 k-mesh, bands at 6 k-points, spin-polarised): 44 s on 16 vCPUs (AMD EPYC).", "r²SCAN+U single point with independent-particle optics (22 atoms, 144 k-points, 72-point k-mesh for the optics, 189 bands, k·p interpolation between the k-points, spin-polarised): 76 s on 16 vCPUs (AMD EPYC).", "r²SCAN+U single point with independent-particle optics (22 atoms, 144 k-points, 1 k-point for the optics, 56 empty bands, spin-polarised): 38 s on 16 vCPUs (AMD EPYC).", "Together these used 42 vCPU-minutes."]}}